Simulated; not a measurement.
{"material": "amorphous SiO₂/largely crystalline HfO₂ with an oxide layer of 75% Al and 25% Lu", "family": "dipole layers between amorphous silica and largely crystalline hafnia", "design": {"dopant": "Al", "codopant": "Lu", "share": 25}, "added_cations_1e14_per_cm2": {"Al": 5.44, "Lu": 1.81}, "method": "Learned potentials made this structure. NEP89 quenched the two films, and PET-MAD relaxed them, and then, with every mass set to 25 u, melted the middle of the stack at 5000 K, held it at 3200 K for 4.5 ps, cooled it to 1400 K in 9 ps and then to 100 K, and relaxed it. r²SCAN at 500 eV (PAW, Γ point, dipole correction) then relaxed it for up to 12 steps, towards 0.12 eV/Å. Atoms tagged 0 stayed where the potentials put them, and those tagged 2 moved as one body. The undoped stacks' and crystalline oxides' values were calculated beforehand in the DFT code, with the same PAW files. A threshold shift is the vacuum step of a blank, which is the same stack with a layer of HfO₂, less this stack's.", "check_against_measurements": "This method missed its check: for six elements, differences between mean shifts were 0.32 V off, where 0.25 was allowed and predicting no change gives 0.44. That supports a large change's direction, and not its size. The other quantities are unchecked. Measured with Al alone, in other stacks: +40 mV for each 10¹⁴/cm² (Suarez-Segovia et al., IEEE Electron Device Letters), and +0.12 V for 0.56 nm of its oxide (Zheng et al., IEEE Transactions on Electron Devices, 2022). No measured shift was compared for Lu.", "limits": "There is no silicon channel, gate metal or fixed charge, and the layer was put at the interface by hand. The potentials have no explicit long-range electrostatics. PET-MAD's energies favour large dipoles more than r²SCAN's do, so it probably exaggerates differences between layers. The slab's free faces can set its gap. The melt's height is fixed by an assumed volume for each oxide, which the added thickness mostly repeats.", "note": "This is one small glass. Its step scatters from glass to glass by 0.6 to 1.2 V, depending on the layer, so only the mean of many is a prediction. A state's shares are as the DFT code divides it among the atoms, and another division would give other shares.", "zero_of_the_shifts": "The blank only adds HfO₂ to HfO₂, which should shift nothing, yet its vacuum step lies 0.26 ± 0.05 V from that of the stack with no layer, for an unknown cause. So the zero of these shifts is unsure by about that much, and those from the blank were mostly more negative than the measured ones. This layer's mean shift is negative from the blank and positive from the stack with no layer, so the calculation doesn't show which way it moves a threshold.", "threshold_shift_of_all_cells_V": {"mean": -0.041, "standard_error": 0.077, "cells": 127, "mean_from_the_stack_with_no_layer": 0.223}, "r2SCAN": {"vacuum_step_hafnia_less_silica_eV": -1.199, "slab_gap_eV": 4.079, "highest_filled_state_shares": {"Si": 0.0, "O": 0.96, "Hf": 0.04, "Al": 0.0, "Lu": 0.0}, "lowest_empty_state_shares": {"Si": 0.01, "O": 0.53, "Hf": 0.43, "Al": 0.03, "Lu": 0.0}, "threshold_shift_V": -0.733, "largest_force_left_eV_per_angstrom": 0.119, "dopants": {"Al": {"effective_coordination_number": 4.21, "oxygen_bond_angstrom": 1.796, "share_of_its_oxygens_on_Si": 0.26, "share_of_its_oxygens_on_Hf": 0.74}, "Lu": {"effective_coordination_number": 4.53, "oxygen_bond_angstrom": 2.166, "share_of_its_oxygens_on_Si": 0.67, "share_of_its_oxygens_on_Hf": 0.22}}, "Si_O_Si_bridges": 42, "oxygens_on_one_Si": 12, "O_O_bonds": 0}, "structure_from_the_learned_potentials": {"cell_angstrom": [10.5, 10.5, 29.0], "elements": "Si O O O O Si Si O O O Si O Si O O Si Si O Si Si O O O O O O O Si O O Si O O O O O O O Si O Si Si O O Si O Si O O O O Si O O O O Si O O O Si O O Si O O Si O O Si Si Si O Hf Hf O O O O O O O O Hf O Hf O O O O O Hf O Hf O Hf O O O O O Hf Hf O O Hf Hf O O O O O Hf Hf O O O O Hf Hf O O O O Hf Hf O O O O Hf Hf O O Hf Hf O Hf Hf O O O Hf O O O Al O O Lu O Lu Al O Al O O Al O O Al O Al O", "tags": "00000101101101110010101010110010110000110110010101101101111000011010010022122212111111222121212112212111221211122211112212211211122222211221221111111111111111111111", "positions_angstrom": [[2.89, 8.423, 6.01], [7.888, 6.806, 6.358], [8.286, 2.009, 7.336], [9.665, 8.575, 5.862], [4.387, 8.602, 5.434], [7.608, 0.083, 11.432], [6.776, 9.222, 8.891], [4.097, 3.322, 10.009], [9.327, 6.223, 12.949], [8.072, 8.752, 8.027], [0.719, 7.97, 14.327], [0.06, 5.522, 10.772], [1.938, 3.24, 7.077], [6.427, 8.007, 9.919], [7.412, 5.751, 14.944], [9.094, 5.27, 10.096], [1.843, 8.073, 8.551], [3.144, 2.26, 6.597], [6.291, 10.058, 14.053], [1.388, 6.0, 6.551], [6.288, 3.024, 11.084], [4.971, 0.527, 5.844], [2.449, 9.69, 12.289], [1.742, 9.541, 5.652], [2.521, 4.551, 11.483], [8.966, 5.626, 8.546], [8.773, 3.705, 10.366], [7.902, 3.021, 11.541], [0.643, 9.047, 8.009], [0.4, 2.81, 6.772], [0.865, 1.037, 10.081], [2.182, 4.626, 6.314], [5.515, 5.524, 10.262], [4.436, 9.666, 10.596], [7.006, 9.18, 5.599], [5.868, 2.868, 6.289], [1.496, 6.551, 8.083], [10.315, 5.756, 6.254], [10.131, 9.335, 11.968], [7.956, 6.14, 10.808], [8.16, 8.385, 6.433], [2.877, 9.496, 10.747], [6.969, 0.033, 9.901], [10.125, 0.452, 6.382], [8.85, 5.644, 6.922], [2.27, 0.241, 9.776], [0.329, 9.528, 6.472], [2.274, 8.141, 10.084], [4.987, 1.571, 8.348], [8.361, 1.485, 11.548], [0.024, 7.962, 11.257], [9.874, 1.693, 7.354], [0.123, 0.146, 11.193], [1.219, 6.807, 13.247], [2.157, 7.042, 5.574], [6.062, 6.932, 12.454], [6.462, 6.729, 10.908], [1.434, 2.388, 10.785], [6.422, 0.75, 15.09], [5.635, 9.435, 7.764], [4.702, 1.822, 6.756], [6.578, 3.609, 8.65], [3.113, 8.473, 7.627], [0.096, 6.548, 12.048], [10.113, 7.531, 15.437], [1.97, 3.516, 8.662], [2.416, 3.578, 10.219], [10.328, 1.296, 8.838], [8.047, 4.34, 6.458], [5.615, 3.973, 9.884], [7.188, 3.207, 7.18], [5.518, 9.542, 6.151], [3.407, 2.208, 21.738], [10.406, 0.738, 23.131], [0.948, 4.273, 16.138], [6.902, 2.207, 21.743], [5.152, 4.695, 23.508], [5.158, 7.136, 23.559], [5.124, 8.901, 19.768], [5.158, 9.944, 23.504], [2.866, 0.623, 14.982], [7.234, 8.832, 14.547], [10.144, 1.187, 18.874], [3.4, 9.748, 19.104], [2.295, 6.16, 19.195], [6.176, 3.289, 18.288], [10.404, 4.735, 21.551], [10.401, 7.459, 21.746], [10.412, 9.986, 21.547], [7.142, 9.817, 17.404], [1.659, 9.942, 23.502], [3.257, 4.472, 19.374], [3.404, 4.736, 21.552], [1.373, 7.104, 17.773], [10.404, 2.21, 21.745], [3.801, 8.861, 15.787], [1.718, 8.98, 19.879], [3.405, 7.456, 21.748], [8.652, 4.695, 23.506], [2.357, 0.892, 18.312], [6.909, 7.455, 21.74], [4.026, 5.147, 15.95], [8.57, 5.65, 16.772], [4.461, 10.432, 17.053], [1.659, 1.883, 23.554], [3.407, 0.737, 23.129], [3.315, 1.673, 16.576], [8.651, 7.139, 23.566], [4.698, 9.578, 14.034], [1.694, 3.26, 19.918], [0.028, 5.508, 17.495], [3.411, 9.981, 21.548], [6.905, 5.989, 23.135], [8.653, 3.325, 22.033], [4.808, 7.081, 15.44], [9.504, 0.098, 16.267], [0.0, 9.225, 13.54], [8.015, 3.686, 12.963], [6.904, 0.74, 23.134], [8.654, 8.575, 22.031], [7.607, 4.603, 18.067], [1.652, 4.691, 23.507], [8.659, 9.948, 23.499], [0.017, 8.545, 17.914], [6.782, 9.911, 19.38], [1.654, 8.572, 22.03], [2.048, 8.459, 15.104], [6.011, 1.159, 18.918], [8.594, 9.091, 19.887], [5.152, 1.888, 23.561], [5.154, 3.327, 22.033], [5.158, 8.573, 22.032], [1.648, 7.134, 23.56], [6.905, 9.985, 21.55], [10.4, 5.987, 23.136], [8.602, 8.882, 16.087], [8.062, 7.39, 17.283], [1.656, 3.325, 22.031], [3.402, 5.987, 23.138], [7.674, 2.052, 17.273], [8.653, 1.888, 23.56], [6.906, 4.733, 21.552], [10.379, 9.776, 19.422], [2.234, 5.947, 16.236], [2.487, 3.396, 17.598], [3.925, 1.65, 12.462], [6.308, 0.852, 16.846], [2.722, 3.595, 15.066], [4.74, 4.855, 17.762], [3.572, 3.639, 13.042], [4.913, 4.906, 14.127], [4.864, 1.144, 10.351], [3.402, 0.218, 13.332], [5.132, 2.451, 16.706], [8.628, 4.991, 13.878], [0.214, 2.615, 17.012], [9.741, 4.513, 15.173], [5.954, 6.422, 14.119], [3.071, 8.369, 17.666], [6.401, 0.087, 12.496], [1.168, 2.261, 18.573], [8.52, 9.346, 11.788], [9.324, 1.509, 17.215], [5.015, 3.514, 19.906]]}, "structure_after_r2SCAN": {"cell_angstrom": [10.5, 10.5, 29.0], "elements": "Si O O O O Si Si O O O Si O Si O O Si Si O Si Si O O O O O O O Si O O Si O O O O O O O Si O Si Si O O Si O Si O O O O Si O O O O Si O O O Si O O Si O O Si O O Si Si Si O Hf Hf O O O O O O O O Hf O Hf O O O O O Hf O Hf O Hf O O O O O Hf Hf O O Hf Hf O O O O O Hf Hf O O O O Hf Hf O O O O Hf Hf O O O O Hf Hf O O Hf Hf O Hf Hf O O O Hf O O O Al O O Lu O Lu Al O Al O O Al O O Al O Al O", "tags": "00000101101101110010101010110010110000110110010101101101111000011010010022122212111111222121212112212111221211122211112212211211122222211221221111111111111111111111", "positions_angstrom": [[2.89, 8.423, 6.01], [7.888, 6.806, 6.358], [8.286, 2.009, 7.336], [9.665, 8.575, 5.862], [4.387, 8.602, 5.434], [7.575, 0.121, 11.402], [6.776, 9.222, 8.891], [4.082, 3.314, 10.014], [9.204, 6.418, 12.926], [8.072, 8.752, 8.027], [0.656, 8.032, 14.266], [-0.021, 5.532, 10.812], [1.938, 3.24, 7.077], [6.414, 8.009, 9.898], [7.272, 5.876, 14.881], [9.049, 5.249, 10.087], [1.843, 8.073, 8.551], [3.144, 2.26, 6.597], [6.182, 10.16, 13.971], [1.388, 6.0, 6.551], [6.272, 3.06, 11.073], [4.971, 0.527, 5.844], [2.372, 9.73, 12.25], [1.742, 9.541, 5.652], [2.488, 4.604, 11.428], [8.966, 5.626, 8.546], [8.774, 3.671, 10.325], [7.882, 3.051, 11.521], [0.643, 9.047, 8.009], [0.4, 2.81, 6.772], [0.854, 1.049, 10.077], [2.182, 4.626, 6.314], [5.442, 5.54, 10.207], [4.407, 9.665, 10.597], [7.006, 9.18, 5.599], [5.868, 2.868, 6.289], [1.496, 6.551, 8.083], [10.315, 5.756, 6.254], [10.067, 9.373, 11.915], [7.864, 6.059, 10.793], [8.16, 8.385, 6.433], [2.846, 9.498, 10.732], [6.975, 0.055, 9.863], [10.125, 0.452, 6.382], [8.85, 5.644, 6.922], [2.235, 0.23, 9.753], [0.329, 9.528, 6.472], [2.27, 8.128, 10.083], [4.987, 1.571, 8.348], [8.327, 1.514, 11.59], [-0.03, 8.015, 11.175], [9.874, 1.693, 7.354], [0.067, 0.197, 11.181], [1.133, 6.854, 13.197], [2.157, 7.042, 5.574], [5.987, 6.991, 12.397], [6.4, 6.727, 10.871], [1.427, 2.396, 10.784], [6.247, 0.909, 14.942], [5.635, 9.435, 7.764], [4.702, 1.822, 6.756], [6.578, 3.609, 8.65], [3.113, 8.473, 7.627], [-0.006, 6.629, 12.018], [10.105, 7.618, 15.439], [1.97, 3.516, 8.662], [2.408, 3.579, 10.208], [10.328, 1.296, 8.838], [8.047, 4.34, 6.458], [5.588, 3.981, 9.861], [7.188, 3.207, 7.18], [5.518, 9.542, 6.151], [3.105, 2.439, 21.567], [10.104, 0.968, 22.96], [0.796, 4.427, 15.986], [6.6, 2.438, 21.572], [4.849, 4.926, 23.337], [4.855, 7.367, 23.388], [4.848, 9.126, 19.623], [4.856, 10.175, 23.334], [2.761, 0.697, 14.906], [7.146, 8.963, 14.486], [9.933, 1.383, 18.696], [3.112, 9.938, 19.001], [2.076, 6.375, 18.936], [5.979, 3.479, 18.186], [10.101, 4.966, 21.38], [10.099, 7.69, 21.575], [10.11, 10.217, 21.376], [7.013, 10.007, 17.256], [1.357, 10.172, 23.331], [3.005, 4.68, 19.213], [3.102, 4.967, 21.382], [1.113, 7.3, 17.524], [10.102, 2.441, 21.574], [3.695, 9.03, 15.74], [1.408, 9.191, 19.724], [3.102, 7.687, 21.578], [8.35, 4.926, 23.336], [2.173, 1.097, 18.186], [6.607, 7.685, 21.569], [3.861, 5.308, 15.841], [8.395, 5.734, 16.719], [4.325, 10.618, 16.991], [1.356, 2.114, 23.384], [3.105, 0.968, 22.959], [3.159, 1.838, 16.456], [8.348, 7.37, 23.395], [4.605, 9.654, 13.946], [1.418, 3.486, 19.741], [-0.135, 5.619, 17.375], [3.108, 10.212, 21.377], [6.603, 6.22, 22.964], [8.351, 3.556, 21.862], [4.677, 7.228, 15.374], [9.352, 0.27, 16.103], [-0.09, 9.265, 13.488], [7.986, 3.793, 12.901], [6.601, 0.97, 22.963], [8.352, 8.806, 21.86], [7.465, 4.742, 18.084], [1.35, 4.922, 23.336], [8.356, 10.179, 23.328], [-0.288, 8.734, 17.757], [6.526, 10.1, 19.216], [1.352, 8.803, 21.86], [1.982, 8.569, 14.997], [5.922, 1.398, 18.773], [8.314, 9.28, 19.729], [4.85, 2.119, 23.39], [4.852, 3.558, 21.862], [4.855, 8.804, 21.861], [1.346, 7.364, 23.39], [6.603, 10.216, 21.379], [10.098, 6.218, 22.966], [8.524, 9.009, 16.048], [7.881, 7.486, 17.161], [1.353, 3.556, 21.86], [3.1, 6.218, 22.967], [7.522, 2.278, 17.054], [8.35, 2.118, 23.389], [6.604, 4.963, 21.381], [10.091, 9.982, 19.264], [2.063, 6.1, 16.068], [2.32, 3.58, 17.452], [3.872, 1.69, 12.408], [6.189, 1.066, 16.694], [2.594, 3.715, 14.93], [4.574, 5.047, 17.639], [3.568, 3.706, 12.97], [4.818, 5.04, 14.065], [4.862, 1.142, 10.361], [3.307, 0.28, 13.275], [4.962, 2.631, 16.572], [8.487, 5.151, 13.807], [0.089, 2.742, 16.817], [9.568, 4.636, 15.086], [5.829, 6.564, 14.075], [2.802, 8.593, 17.537], [6.32, 0.147, 12.401], [0.965, 2.447, 18.408], [8.457, 9.369, 11.758], [9.155, 1.7, 17.013], [4.728, 3.669, 19.746]]}, "run_times": ["melt and quench of 2 cells with the learned potential PET-MAD, 64 runs (164 atoms): 2,126 to 6,002 s each on 4 vCPUs (AMD EPYC, Intel Xeon).", "r²SCAN relaxation, 128 runs (164 atoms): 113 to 1,000 s each on 16 vCPUs (AMD EPYC, Intel Xeon).", "HSE06 single point, 4 runs (164 atoms): 379 to 558 s each on 16 vCPUs (AMD EPYC)."]}